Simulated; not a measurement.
{"formula": "RuBr3Cl", "space_group": "Cmcm", "property": "band gap", "method": {"name": "HSE06, without phonons or spin–orbit coupling", "program": "dft", "known_error": "In our one test on a magnet of a 4d or 5d metal HSE06's gap was about 2 eV wider than the measured one, and in 44 magnetic insulators of 3d metals it missed by 0.7 eV on average."}, "notes": ["Whether the gap is direct is judged in the zone of the magnetic cell, which is twice as large as the crystal's primitive cell and folds its bands.", "The remaining notes are on the crystal's structure and ground state.", "r²SCAN+rVV10 can choose the wrong magnetic order, or give one to a crystal that really has none."], "caution": "The crystal's structure or ground state is in some doubt; see the notes after the results.", "values": {"band_gap_eV": 1.65, "gap_type": "indirect", "least_direct_gap_eV": 1.85}, "structure": {"cell": {"a": 8.76, "b": 8.086, "c": 7.417}, "sites": [["Ru", "4c", 0, 0.0015, 0.25], ["Br", "4c", 0, 0.2981, 0.25], ["Br", "8e", 0.1948, 0, 0], ["Cl", "4c", 0, 0.7205, 0.25]], "relaxed_in": "r²SCAN+rVV10", "starting_structure": "a calculated one from the Alexandria database"}, "ground_state": {"method": "r²SCAN+rVV10", "program": "dft", "energy_above_hull_meV_per_atom": 0, "band_gap_eV": 0.84, "magnetic_order": "antiferromagnetic"}, "notes_on_the_results": {"notes": ["The remaining notes are on the crystal's structure and ground state.", "In its magnetic order, a distortion shifts atoms by up to 0.01 Å, which is averaged out in the structure that is given.", "The ground state leaves out spin–orbit coupling, which is strong on Ru, and can change or remove the moments, and with them the order and any gap."]}, "run_times": {"this_property": ["HSE06 single point with band energies (20 atoms, 16 k-points, bands at 6 k-points, spin-polarised): 79 s on 16 vCPUs (Intel Xeon)."]}}